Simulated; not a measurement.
{"formula": "BiBO3", "space_group": "P2_1/c", "property": "large polarons", "method": {"name": "r²SCAN, by Fröhlich's model and Feynman's solution of it, from the band masses, the Born charges and the vibrations at Γ", "program": "dft", "known_error": "In our tests on six simple semiconductors and halides, the electrons' coupling lay within 20% of the value that follows from measurements in five (listed by Devreese, arXiv:cond-mat/0004497) and was half of it in CuCl (whose measured phonon we took from memory), and holes, edges of d or f bands and compounds of Pb, Bi or Po weren't tested."}, "notes": ["Spin–orbit coupling is left out. Where an edge is made of the levels of Bi, other than s levels, it can change that carrier's mass severalfold, and the other values change with the mass.", "Masses are in electron masses, at the polar phonons' energy from each band edge, and α is the Fröhlich coupling. The model leaves out short-range forces, which can trap a carrier whatever its α.", "Here k is in the reciprocal vectors of the cell that is given.", "The remaining notes are on the crystal's structure and ground state.", "With spin–orbit coupling a gap in r²SCAN is usually too narrow, so it needn't be nearer the real one than the gap without."], "values": {"electron_frohlich_coupling": null, "electron_polaron_binding_meV": null, "electron_polaron_mass_m_e": null, "hole_frohlich_coupling": 3.19, "hole_polaron_binding_meV": 181, "hole_polaron_mass_m_e": 2.4, "mean_longitudinal_polar_phonon_meV": 54}, "structure": {"cell": {"a": 6.616, "b": 5.052, "c": 8.321, "beta": 109.25}, "sites": [["Bi", "4e", 0.2414, 0.2395, 0.1237], ["B", "4e", 0.2895, 0.7472, 0.8878], ["O", "4e", 0.1651, 0.6229, 0.4663], ["O", "4e", 0.2614, 0.0223, 0.363], ["O", "4e", 0.4296, 0.615, 0.3281]], "relaxed_in": "r²SCAN", "starting_structure": "a measured one from the Crystallography Open Database"}, "ground_state": {"method": "r²SCAN", "program": "dft", "energy_above_hull_meV_per_atom": 0, "magnetic_order": "none"}, "notes_on_the_results": {"notes": ["ε∞ is 4.20 and ε₀ is 17.2, and 1/ε∞ − 1/ε₀, as a mean over directions, is 0.179. The longitudinal polar modes that screen most lie between 26 and 164 meV. One mean stands for them only roughly.", "Electrons, at the zone-boundary point k = (0.5, 0, 0): the conductivity mass is 1.2, and α uses ⟨√m⟩² = 1.3. Summed over the polar modes, α is 3.46, and with a mean phonon of 54 meV the length √(ħ/2mω) is 7.3 Å. The polaron is bound by 196 meV, and its mass is 2.9. None of these numbers for the electrons counts as a value, since in r²SCAN another valley at a point near k = (0.5, 0.48, 0), or a flat stretch of the band, lies within 0.05 eV of their edge, and the model leaves that out.", "Holes, at the zone-boundary point k = (0.5, 0, 0): the conductivity mass is 1.1, and α uses ⟨√m⟩² = 1.2. Summed over the polar modes, α is 3.19, and with a mean phonon of 54 meV the length √(ħ/2mω) is 7.8 Å. The polaron is bound by 181 meV, and its mass is 2.4. With the band's anisotropy, the coupling is taken to add to the polaron's mass as α = 3.63 would in a round band. By direction and band, the masses run from about 0.63 to 2.0 or more, so one mass stands for them only roughly.", "The remaining notes are on the crystal's structure and ground state.", "Without spin–orbit coupling, a wide gap in r²SCAN of an oxide of Bi is typically within about 10% of the measured edge of absorption."]}, "run_times": {"this_property": ["r²SCAN DFPT Γ-point phonons, permittivity and Born charges with their ground state (20 atoms, 36 k-points, further k-points of its own for the field's response): 41 s on 16 vCPUs (AMD EPYC).", "r²SCAN single point with band energies (20 atoms, 36 k-points, bands at 105 k-points): 10 s on 16 vCPUs (AMD EPYC).", "r²SCAN single point with band energies, 2 runs (20 atoms, 36 k-points): 12 s (bands at 15 k-points) and 13 s (bands at 19 k-points) on 4 vCPUs (AMD EPYC).", "Together these used 15 vCPU-minutes."]}}